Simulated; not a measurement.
{"formula": "LiGaAs2O7", "space_group": "C2", "property": "lattice thermal conductivity", "of": {"temperature_K": 600}, "method": {"name": "the phonons' Boltzmann equation with three-phonon, four-phonon and isotope scattering, and wave-like tunnelling between branches, on forces from r²SCAN", "program": "The DFT code, phono3py 4.13 and FourPhonon 1.3, with our own scripts for the force constants", "known_error": "In our tests near 300 K, some in PBEsol, crystals that were too anharmonic for this method or had imaginary modes came out at 0.3 to 4 times the measured value."}, "notes": ["The crystal is taken as perfectly ordered, and any mixing of its elements on one kind of site, as in a solid solution, would usually lower the conductivity, and greatly if their masses differ widely.", "An element's sites are numbered in the order in which the structure lists them.", "Wavevectors q are in the reciprocal axes of the conventional cell.", "The remaining notes are on the crystal's structure and ground state.", "The gap in r²SCAN is typically 20 to 30% too narrow, by our tests."], "caution": "Some of these results are doubtful; see the notes after them.", "structure": {"cell": {"a": 6.654, "b": 8.191, "c": 4.703, "beta": 104.17}, "sites": [["Li", "2a", 0, 0, 0], ["Ga", "2a", 0, 0.3752, 0], ["As", "4c", 0.2151, 0.7152, 0.4065], ["O", "2b", 0, 0.8014, 0.5], ["O", "4c", 0.1067, 0.1946, 0.2736], ["O", "4c", 0.1631, 0.5308, 0.2633], ["O", "4c", 0.25, 0.3578, 0.8336]], "relaxed_in": "r²SCAN", "starting_structure": "a calculated one from the Materials Project"}, "values": {"conductivity_W_per_m_K": null}, "ground_state": {"method": "r²SCAN", "program": "dft", "energy_above_hull_meV_per_atom": 0, "magnetic_order": "none"}, "notes_on_the_results": {"notes": ["The conductivity isn't settled, since at 600 K the calculated widths of its phonons are on average 19.0% of their frequencies, counting none as over 100%, and we trust this perturbation theory only up to 8%. Without four-phonon scattering, whose calculated rates are unsure once they are so high, the mean width would be 10.5%. The fitted force constants give no imaginary phonon.", "The solution itself came to 1.40 W/(m K), as a mean over directions. That and the figures below may be far off, and count as no values. In our tests, crystals that were too anharmonic mostly came out at 0.4 to 0.9 times their measured conductivities, but CuI at 4 times. The force constants were fitted to the forces in 142 randomly displaced supercells, with Born charges found by perturbation theory with r²SCAN.", "By direction, the solution came to 1.49 W/(m K) along a, 1.23 along b and 1.53 along c, and its principal values are 1.23, 1.35 and 1.61. The lowest lies along b.", "The heat capacity is 3.30 MJ/(m³ K). In displacements as large as classical thermal motion's, the cubic forces are 21% of the harmonic ones. The strongest bonds set that figure, which says little of a loosely held atom. Over all the modes, most of which carry little heat, the phonons' widths are on average 19.0% of their frequencies, and would be 10.5% without four-phonon scattering. Four-phonon collisions make 43% of the scattering of those that carry the heat.", "Half of the heat is carried by phonons below 99 cm⁻¹, and nine tenths below 332, in a spectrum that reaches 1012 and whose widest gap runs from 593 to 777. Half is carried by free paths of over 1.0 nm, in modes that hold 2.2% of the heat capacity. Half is carried by phonons that are faster than 2.7 km/s, and half by those that live longer than 0.38 ps. These medians follow whichever modes still carry the heat, so more scattering can raise them.", "By frequency, in steps of 100 cm⁻¹ from zero, the shares of the heat are 50, 28, 9, 5, 1 and 2%, with 5% above 600. By branch, counted from the lowest at each wavevector, the first 6 carry 7, 37, 8, 12, 4 and 5%, and the other 27 together 28%.", "These are the 8 modes with the largest shares of the heat on this mesh of 770 wavevectors, each with its number of equivalent wavevectors, its frequency, speed and lifetime, and their joint share: branch 2 at q = (0, 1/5, 1/11), ×4, 38 cm⁻¹, 3.4 km/s, 6.3 ps, 4.2%; branch 2 at q = (0, 0, 1/11), ×2, 28 cm⁻¹, 3.8 km/s, 8.0 ps, 3.1%; branch 2 at q = (0, 1/5, 0), ×2, 27 cm⁻¹, 3.4 km/s, 6.1 ps, 2.6%; branch 2 at q = (1/7, 0, −1/11), ×2, 28 cm⁻¹, 3.1 km/s, 6.8 ps, 2.0%; branch 2 at q = (1/7, 1/5, −1/11), ×4, 42 cm⁻¹, 3.4 km/s, 3.1 ps, 2.0%; branch 2 at q = (1/7, 1/5, 0), ×4, 37 cm⁻¹, 3.4 km/s, 2.9 ps, 1.9%; branch 2 at q = (1/7, 0, 0), ×2, 27 cm⁻¹, 3.5 km/s, 3.8 ps, 1.5%; branch 1 at q = (0, 1/5, 0), ×2, 7 cm⁻¹, 5.7 km/s, 0.85 ps, 1.1%. The modes nearest Γ also stand for the longer waves that the mesh misses, so their shares, and those of the lowest frequencies, depend on the mesh. The four-phonon rates are sampled at random, so the lifetime and share of a mode that is scattered mostly that way can be far off.", "It would be 52% higher without four-phonon scattering, the same with one isotope of each element, and the same by relaxation times, which treat every collision as resisting the flow. Tunnelling between modes gives 65% of it, or 0.91 W/(m K), which is left out of the shares of the heat above. Our own correction for the longest sound waves, which phono3py's mesh samples poorly, gives 3% of the conductivity. In grains of 100 nm, whose walls scatter every phonon, it is 1.37 W/(m K), or 98% as much. That includes 0.91 W/(m K) of tunnelling, which was calculated again with the walls' scattering added to the modes' widths. Of the heat in those grains, tunnelling aside, half is carried below 103 cm⁻¹ and nine tenths below 339, and the lowest three branches carry 50%. With tunnelling, the conductivity within such a grain is 1.47 W/(m K) along a, 1.21 along b and 1.50 along c. Tunnelling isn't calculated again for the mean values without four-phonon scattering and with one isotope of each element, but is held at 0.91 W/(m K).", "By the fitted force constants, the lowest optical mode at Γ is 31 cm⁻¹, with 51% of its kinetic energy on O (27% on O3) and 42% on Li; and the lowest mode of the waves that double the cell, at q = (1/2, 1/2, 1/2), is 46 cm⁻¹, with 58% of its kinetic energy on O (36% on O3 and 13% on O1), 23% on As and 11% on Li. Under 40 cm⁻¹ the fit can be off by tens of cm⁻¹, and can hide a weak instability. A mode can be low because its atoms are heavy, so these shares needn't show which atom is held most loosely.", "At 600 K its phonons are strongly damped. Heat then also shifts their frequencies, which is left out, and can change the value by a third or more.", "A separate calculation of its harmonic spectrum, by frozen waves, found no imaginary mode at its own wavevectors."]}, "run_times": {"this_property": ["Drawing of randomly displaced supercells: 2 s on 4 vCPUs (AMD EPYC).", "r²SCAN single point, 40 runs: from 7 s to 13 s (both of those: 55 atoms, 9 k-points) on 16 vCPUs (AMD EPYC), summing to 6.7 min.", "r²SCAN single point, 106 runs: from 9 s (44 atoms, 4 k-points) to 27 s (44 atoms, 12 k-points) on 4 vCPUs (AMD EPYC), summing to 30 min.", "r²SCAN DFPT permittivity and Born charges with their ground state (11 atoms, 80 k-points, further k-points of its own for the field's response): 12 s on 16 vCPUs (AMD EPYC).", "phono3py and FourPhonon, phonon Boltzmann transport with three-phonon scattering and randomly sampled four-phonon processes, after a fit of force constants to given forces (11 atoms, 770 three-phonon q-points): 7.1 min on 16 vCPUs (AMD EPYC).", "Together these used 5.7 vCPU-hours."]}}